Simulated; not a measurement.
{"formula": "La6PtP2Se3", "space_group": "C2/m", "property": "magnetic moments under pressure", "method": {"name": "r²SCAN+rVV10, from cells of slightly less and more volume with the shape and atoms relaxed, at 0 K", "program": "dft", "known_error": "In our tests of r²SCAN on three strongly magnetic metals, the net moment's fall with pressure was within 12% of the measured one in two of them, but three times too small in YFe₂, and in 29 crystals whose d ln m/d ln V was 1 or more, another meta-GGA found no magnetic order in half, and typically differed by a factor of two in the rest."}, "notes": ["The values leave out spin–orbit coupling."], "caution": "The crystal's structure or ground state is in some doubt; see the notes after the results.", "values": {"log_moment_slope_with_log_volume": 6.78, "hydrostatic_bulk_modulus_GPa": 73.1}, "structure": {"cell": {"a": 18.811, "b": 4.237, "c": 8.666, "beta": 103.7}, "sites": [["La", "4i", 0.166, 0, 0.0939], ["La", "4i", 0.1702, 0, 0.5742], ["La", "4i", 0.4965, 0, 0.7593], ["Pt", "2a", 0, 0, 0], ["P", "4i", 0.3329, 0, 0.6655], ["Se", "2c", 0, 0, 0.5], ["Se", "4i", 0.3327, 0, 0.1676]], "relaxed_in": "r²SCAN+rVV10", "starting_structure": "a calculated one from the Alexandria database"}, "ground_state": {"method": "r²SCAN+rVV10", "program": "dft", "energy_above_hull_meV_per_atom": 42, "magnetic_order": "ferromagnetic", "kind_of_order_is_decided_in_this_method": false}, "notes_on_the_results": {"notes": ["With 2% less and more volume (steps of 0.02 in ln V), and the shape and atoms relaxed, in the same magnetic order, the pressure changes by +1.53 and −1.40 GPa, which is a bulk modulus of 73.1 GPa. Each 1% of volume changes a by 0.33%, b by 0.33% and c by 0.35%, and the angles too.", "The integral of the spin density's size, which is 0.05 μB per atom, changes by −12.69% when squeezed and by +14.42% when stretched, so d ln m/d ln V is 6.78. The net moment changes by −0.061 and +0.067 μB per formula unit.", "The remaining notes are on the crystal's structure and ground state.", "The magnetic order is undecided, since a rougher run with opposed spins, which are slight within the atomic spheres, ended near or below parallel spins and wasn't followed up. DFT often gives a metal weak moments that the real one lacks, so this one's may not be real."]}, "run_times": {"this_property": ["r²SCAN+rVV10 relaxation in a fixed cell, 10 runs (12 atoms, 288 k-points, spin-polarised): from 56 s to 4.0 min (both of those: 3 steps) on 16 vCPUs, summing to 25 min."]}}